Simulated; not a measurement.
{"formula": "Sr2MnNbO6", "space_group": "I4/mmm", "property": "magnetic ground state among collinear orders", "method": {"name": "r²SCAN+U (U = 1.7 eV on Mn)", "program": "dft", "known_error": "On oxides and halides with a U in our tests, it told rightly whether a magnet has a net moment or is an antiferromagnet in 158 of 184, missed measured ordered moments by 0.3 μB on average, and gave an order to 10 of 11 that really have none. Its competing phases and elements may have used any of our builds. Put on one zero, their energies agreed within 0.13 meV per atom in nine of ten, but about one magnetic run in fifty ended in another state."}, "notes": ["The moments are spins alone, and a site's is that within a sphere whose radius is about 0.4 of its atom's shortest bond.", "A label such as O1 counts that element's sites, in the structure's order.", "In our tests on oxides, the gap in r²SCAN with a U missed measured ones by 0.5 eV on average, and was about as often too wide as too narrow."], "caution": "Some of these results are doubtful; see the notes after them.", "structure": {"cell": {"a": 5.506, "c": 8.3}, "sites": [["Sr", "4d", 0, 0.5, 0.25], ["Mn", "2a", 0, 0, 0], ["Nb", "2b", 0, 0, 0.5], ["O", "4e", 0, 0, 0.2636], ["O", "8h", 0.2458, 0.2458, 0]], "relaxed_in": "r²SCAN+U (U = 1.7 eV on Mn)", "starting_structure": "a calculated one from the Materials Project"}, "values": {"magnetic_order": "antiferromagnetic", "kind_of_order_is_decided_in_this_method": true, "net_moment_μB_per_formula_unit": 0.0, "site_moments_μB": {"Mn": [3.28, -3.28], "O1": [0.06, -0.06]}, "list_of_orders": [{"order": "the ground state's order (spins opposed in all of the Mn–Mn pairs at 5.51 Å and half at 5.69 Å)", "energy_meV_per_magnetic_atom": -12.3}, {"order": "spins opposed in half of the Mn–Mn pairs at 5.51 Å and half at 5.69 Å", "energy_meV_per_magnetic_atom": -8.9}, {"order": "spins opposed in none of the Mn–Mn pairs at 5.51 Å and all at 5.69 Å", "energy_meV_per_magnetic_atom": -6.3}, {"order": "parallel spins", "energy_meV_per_magnetic_atom": 0}]}, "ground_state": {"method": "r²SCAN+U", "program": "dft", "energy_above_hull_meV_per_atom": 8}, "notes_on_the_results": {"notes": ["By their coarse meshes of k-points, the list's energies can be several meV off.", "The crystal lies 8 meV per atom above another structure of this formula, one from the Materials Project in space group P2_1/m.", "Spins are opposed in all of the Mn–Mn pairs at 5.51 Å and in half at 5.69 Å. The spins form alternating (110) layers, 3.9 Å apart.", "This is the lowest state found from four collinear starts. The list's distances and energies, per Mn, are from rougher runs with fewer k-points, on the structure relaxed from parallel spins. With the full k-points, and relaxed only where that promised a gain, this state lies 12.3 meV per Mn below parallel spins. Relaxing this order promised next to no gain, so its structure is the one to which the parallel start relaxed.", "The electrons with a U may settle in several states, and this is the lowest that a search found in this cell."]}}